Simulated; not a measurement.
{"formula": "Na2AgAcCl6", "space_group": "R3", "property": "electric field gradients and quadrupole couplings", "method": {"name": "r²SCAN+rVV10", "program": "dft", "known_error": "In our tests on 74 crystals, 83 quadrupole couplings of various elements lay typically 10% from the measured ones, and within 25% four times in five, though small ones can be far off."}, "notes": ["The gradients are for atoms at rest. Vzz is the tensor's principal value of largest size. A coupling is the size of eQVzz/h, for the isotope's tabulated quadrupole moment Q (Stone, IAEA, INDC(NDS)-0833, 2021). A site's number counts its element's sites in the structure's order.", "We haven't compared a gradient at Ac with measurement, so the known error doesn't cover it.", "The values leave out spin–orbit coupling.", "The remaining notes are on the crystal's structure and ground state.", "r²SCAN+rVV10 puts Cu's and Ag's filled d levels too high, so such a compound's gap is typically 1 to 2 eV too narrow, and can close."], "values": {"sites": {"Na1": {"Vzz_1e21_V_per_m2": 0.057, "asymmetry": 0.0, "isotope": "23Na", "quadrupole_coupling_size_MHz": 0.144, "highest_NQR_line_MHz": 0.072}, "Na2": {"Vzz_1e21_V_per_m2": 0.27, "asymmetry": 0.0, "isotope": "23Na", "quadrupole_coupling_size_MHz": 0.674, "highest_NQR_line_MHz": 0.337}, "Ag": {"Vzz_1e21_V_per_m2": 1.8, "asymmetry": 0.0}, "Ac": {"Vzz_1e21_V_per_m2": 11.8, "asymmetry": 0.0}, "Cl1": {"Vzz_1e21_V_per_m2": 2.14, "asymmetry": 0.67, "Vzz_axis": "at 70° to its shortest bond (to Na)", "isotope": "35Cl", "quadrupole_coupling_size_MHz": 4.22, "highest_NQR_line_MHz": 2.26}, "Cl2": {"Vzz_1e21_V_per_m2": 4.42, "asymmetry": 0.44, "Vzz_axis": "at 14° to its shortest bond (to Ag)", "isotope": "35Cl", "quadrupole_coupling_size_MHz": 8.74, "highest_NQR_line_MHz": 4.51}}}, "structure": {"cell": {"a": 7.05, "c": 18.698}, "sites": [["Na", "3a", 0, 0, 0], ["Na", "3a", 0, 0, 0.5007], ["Ag", "3a", 0, 0, 0.2078], ["Ac", "3a", 0, 0, 0.704], ["Cl", "9b", 0.0203, 0.7147, 0.1009], ["Cl", "9b", 0.0243, 0.3611, 0.2655]], "relaxed_in": "r²SCAN+rVV10", "starting_structure": "a calculated one from the Alexandria database"}, "ground_state": {"method": "r²SCAN+rVV10", "program": "dft", "energy_above_hull_meV_per_atom": 94, "magnetic_order": "none"}, "notes_on_the_results": {"notes": ["By Löwdin's projections, Cl1's p orbital along the axis of Vzz holds 1.81 electrons, and the two across it 1.87 each on average; Cl2's p orbital along the axis of Vzz holds 1.81 electrons, and the two across it 1.88 each on average. These counts move charge from anions to cations, so they compare only between sites with like neighbours, and to about 0.03 electron. In our tests an imbalance of under 0.2 electron followed the gradient poorly."]}, "run_times": {"this_property": ["r²SCAN+rVV10 single point with electric field gradients (10 atoms, 162 k-points): 83 s on 4 vCPUs (Intel Xeon).", "r²SCAN+rVV10 single point (10 atoms, 162 k-points): 1.7 min on 4 vCPUs (Intel Xeon).", "Together these used 12 vCPU-minutes."]}}